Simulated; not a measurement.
{"formula": "SrCeI4", "space_group": "C2/c", "property": "magnetic ordering temperature, exchange couplings and magnons", "method": {"name": "r²SCAN linear response, with a classical Monte Carlo", "program": "The DFT code and UppASD 6.0.2", "known_error": "Our tests had too few crystals with such spins to give its error, but a weak ferromagnet's temperature can be over ten times too high."}, "notes": ["These values belong to the calculated collinear order, which may well not be the real one, and another order would have others.", "The spins are turned slightly, with all the electrons free to relax, and the energy is mapped on E = −Σ J e·e over pairs of unit vectors, so a positive J favours parallel spins.", "The response is on a k-mesh of 120 points, with 252 empty bands and a smearing of 0.1 eV.", "The response leaves out the U with which the crystal was relaxed.", "The Curie–Weiss temperature is much rougher than an ordering temperature, and can have the wrong sign where couplings compete.", "The remaining notes are on the crystal's structure and ground state.", "r²SCAN+U can choose the wrong magnetic order, or give one to a crystal that really has none."], "caution": "Some of these results are doubtful; see the notes after them.", "structure": {"cell": {"a": 10.352, "b": 15.007, "c": 7.533, "beta": 124.67}, "sites": [["Sr", "4e", 0, 0.1356, 0.25], ["Ce", "4e", 0, 0.5012, 0.25], ["I", "8f", 0.1233, 0.3223, 0.5884], ["I", "8f", 0.1943, 0.0614, 0.7611]], "relaxed_in": "r²SCAN+U (U = 1 eV on Ce)", "starting_structure": "a measured one from the Crystallography Open Database"}, "values": {"neel_temperature_K": null}, "ground_state": {"method": "r²SCAN+U", "program": "dft", "energy_above_hull_meV_per_atom": 0, "magnetic_order": "antiferromagnetic", "kind_of_order_is_decided_in_this_method": false}, "notes_on_the_results": {"notes": ["Because of the f moments of Ce, none of the figures below is given as a value.", "An oxide or a halide without a gap is often a false metal, whose couplings can be far from the real crystal's.", "In this calculation it is a metal. Its spins are Ce 1.69 μB, with what they induce around them. Spin–orbit coupling is left out, and the functional describes the f moments of Ce badly, so what follows may be far from the truth.", "The chief couplings in meV, each with the first atom's number of such neighbours and how their spins lie: Ce–Ce +103.6 (1 at 3.77 Å, opposed), −39.7 (1 at 3.77 Å, parallel), −25.9 (2 at 7.53 Å, opposed), +0.15 (1 at 8.77 Å, opposed), +0.06 (1 at 8.77 Å, parallel), +0.05 (2 at 9.77 Å, parallel), +0.02 (2 at 9.77 Å, opposed), +36.5 (1 at 11.30 Å, parallel), +5.1 (1 at 11.30 Å, opposed).", "All of one atom's couplings add up to: Ce −82.1 meV. In such a sum each counts as positive where it favours this order. The model fades them out between 7 and 14 Å, and each sum is of the faded ones, though the chief couplings are given whole. Pairs that the crystal's symmetry relates have different couplings in this order, which no Heisenberg model on a rigid lattice would give. One cause may be that the order strains the cell, so that the pairs' lengths differ from those listed by up to 0.02 Å. The couplings are therefore averaged, and then add up to: Ce +50.8 meV. In the model, parallel spins lie 12 meV per spin above this order, with the structure held.", "Cooled in UppASD, the model ends in a spiral or canted state, 0.95 meV per spin below this order. That gain is 3.6% of the cooled state's energy. In that state the Ce–Ce pairs at 3.77 Å that are opposed in this order have a mean cosine of +0.18, and the Ce–Ce pairs at 3.77 Å that are parallel in this order have a mean cosine of +0.04. That is for the averaged couplings. With those that were calculated, a small turn lowers this order's energy markedly, so a canted state or another order may lie lower.", "In a classical Monte Carlo (UppASD) the cooled state orders at 17 K, against 204 K in mean field. That state isn't the collinear order that was calculated. Couplings from small turns may not hold so far from the calculated order, so they suggest only that turning some spins would lower it. Its couplings of over a twentieth of the strongest join the spins only into chains. The Monte Carlo's figure then rests on what little holds the order together, and on the shape of the sample that was simulated, so it isn't given as a value. Whether and where the real crystal orders would also depend on quantum fluctuations and on the anisotropy, which is left out. The Curie–Weiss temperature is +102 K.", "The remaining notes are on the crystal's structure and ground state.", "The magnetic order is undecided, since the lowest states are too close to rank with confidence.", "An order of the f orbitals shifts atoms by up to 0.01 Å, which is averaged out in the structure that is given.", "The crystal comes out as a metal with its U, which suits insulators: a U favours moments, and an order of charges or orbitals that would open a gap can be missed."]}, "run_times": {"this_property": ["r²SCAN single point (24 atoms, 18 k-points, spin-polarised, light settings): 86 s on 16 vCPUs (AMD EPYC).", "r²SCAN single point with exchange couplings (24 atoms, 120 k-points, spin-polarised): 2.6 h on 32 vCPUs (Intel Xeon).", "UppASD, classical Heisenberg Monte Carlo temperature scan with the model's ground state (4 spins and 84 couplings per cell, supercells of some thousands of spins): 77 s on 16 vCPUs (AMD EPYC).", "Together these used 85 vCPU-hours."]}}